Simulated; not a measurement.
{"material": "amorphous SiO₂/largely crystalline HfO₂ with an oxide layer of 50% Be and 50% Mg", "family": "dipole layers between amorphous silica and largely crystalline hafnia", "design": {"dopant": "Mg", "codopant": "Be", "share": 50}, "added_cations_1e14_per_cm2": {"Be": 3.63, "Mg": 3.63}, "method": "Learned potentials made this structure. NEP89 quenched the two films, and PET-MAD relaxed them, and then, with every mass set to 25 u, melted the middle of the stack at 5000 K, held it at 3200 K for 4.5 ps, cooled it to 1400 K in 9 ps and then to 100 K, and relaxed it. r²SCAN at 500 eV (PAW, Γ point, dipole correction) then relaxed it for up to 12 steps, towards 0.12 eV/Å. Atoms tagged 0 stayed where the potentials put them, and those tagged 2 moved as one body. The undoped stacks' and crystalline oxides' values were calculated beforehand in the DFT code, with the same PAW files. A threshold shift is the vacuum step of a blank, which is the same stack with a layer of HfO₂, less this stack's.", "check_against_measurements": "This method missed its check: for six elements, differences between mean shifts were 0.32 V off, where 0.25 was allowed and predicting no change gives 0.44. That supports a large change's direction, and not its size. The other quantities are unchecked. No measured shift was compared for Be.", "limits": "There is no silicon channel, gate metal or fixed charge, and the layer was put at the interface by hand. The potentials have no explicit long-range electrostatics. PET-MAD's energies favour large dipoles more than r²SCAN's do, so it probably exaggerates differences between layers. The slab's free faces can set its gap. The melt's height is fixed by an assumed volume for each oxide, which the added thickness mostly repeats.", "note": "This is one small glass. Its step scatters from glass to glass by 0.6 to 1.2 V, depending on the layer, so only the mean of many is a prediction. A state's shares are as the DFT code divides it among the atoms, and another division would give other shares.", "zero_of_the_shifts": "The blank only adds HfO₂ to HfO₂, which should shift nothing, yet its vacuum step lies 0.26 ± 0.05 V from that of the stack with no layer, for an unknown cause. So the zero of these shifts is unsure by about that much, and those from the blank were mostly more negative than the measured ones. This layer's mean shift is negative from the blank and positive from the stack with no layer, so the calculation doesn't show which way it moves a threshold.", "threshold_shift_of_all_cells_V": {"mean": -0.134, "standard_error": 0.073, "cells": 125, "mean_from_the_stack_with_no_layer": 0.137}, "r2SCAN": {"vacuum_step_hafnia_less_silica_eV": 0.095, "slab_gap_eV": 3.836, "highest_filled_state_shares": {"O": 0.95, "Si": 0.0, "Hf": 0.05, "Be": 0.0, "Mg": 0.0}, "lowest_empty_state_shares": {"O": 0.68, "Si": 0.23, "Hf": 0.03, "Be": 0.01, "Mg": 0.06}, "threshold_shift_V": -1.518, "largest_force_left_eV_per_angstrom": 0.114, "dopants": {"Be": {"effective_coordination_number": 3.11, "oxygen_bond_angstrom": 1.569, "share_of_its_oxygens_on_Si": 0.42, "share_of_its_oxygens_on_Hf": 0.67}, "Mg": {"effective_coordination_number": 4.08, "oxygen_bond_angstrom": 2.034, "share_of_its_oxygens_on_Si": 0.92, "share_of_its_oxygens_on_Hf": 0.15}}, "Si_O_Si_bridges": 38, "oxygens_on_one_Si": 20, "O_O_bonds": 0}, "structure_from_the_learned_potentials": {"cell_angstrom": [10.5, 10.5, 28.0], "elements": "O O Si O O O O O O Si Si O Si Si Si O O O Si O O O Si O O O Si Si O O Si O O O Si O Si O O Si O O O O O Si O Si O Si Si O O Si Si Si O O O O O Si O O O O Si Si O O O O Hf Hf O Hf O O Hf O Hf O O Hf Hf O Hf O Hf O O O O O O Hf O O O O O Hf O Hf O O Hf Hf O O Hf O O O O O O O O O Hf O O O O Hf O O Hf Hf Hf O O Hf O Hf Hf O O O O O Hf O O O O Be Mg O O Mg Mg O Mg O Be Be Be O", "tags": "1000010001111101010001000001111010010001110111011001110010010001001010101112121211112221212222111111221111212121222121221211221211112222222211221111111111111111", "positions_angstrom": [[4.58, 4.647, 14.68], [2.27, 1.735, 8.469], [4.449, 5.534, 6.272], [8.019, 7.15, 5.279], [8.524, 3.012, 6.504], [10.46, 5.392, 10.6], [5.318, 6.712, 5.531], [0.569, 9.319, 8.719], [6.514, 10.289, 7.769], [2.893, 0.785, 9.667], [3.763, 8.443, 13.178], [5.829, 8.555, 9.836], [0.779, 1.734, 11.722], [10.118, 8.735, 14.054], [6.81, 8.898, 8.587], [8.353, 0.606, 14.42], [5.598, 1.404, 5.906], [8.338, 9.064, 9.233], [6.651, 0.181, 6.171], [6.735, 7.722, 7.477], [9.37, 0.597, 7.923], [1.523, 2.065, 13.122], [8.494, 4.187, 7.616], [1.124, 5.967, 8.395], [9.398, 8.479, 6.97], [2.342, 7.92, 7.248], [1.857, 1.486, 6.881], [9.819, 3.952, 10.208], [4.298, 1.076, 10.396], [0.442, 7.697, 10.588], [8.976, 5.008, 14.945], [7.057, 4.287, 8.316], [6.29, 6.74, 14.246], [2.818, 5.676, 6.178], [5.484, 4.293, 8.661], [8.959, 3.452, 14.529], [4.62, 2.615, 6.404], [8.17, 0.663, 5.734], [8.886, 5.684, 7.2], [6.758, 3.848, 11.238], [0.673, 7.519, 13.8], [5.528, 4.338, 10.26], [1.88, 10.378, 6.65], [5.009, 8.028, 12.234], [0.463, 2.941, 10.721], [1.2, 6.392, 9.993], [4.791, 5.529, 7.867], [4.875, 6.188, 14.913], [8.336, 4.024, 10.875], [1.972, 9.331, 7.883], [1.638, 6.504, 6.928], [6.589, 2.254, 11.391], [9.507, 8.964, 12.519], [7.143, 6.23, 12.955], [9.27, 1.555, 6.6], [6.573, 7.714, 5.857], [2.74, 6.371, 10.341], [0.367, 1.914, 6.322], [4.869, 4.063, 5.672], [7.954, 5.571, 16.105], [4.868, 2.918, 8.006], [9.285, 6.987, 6.318], [3.149, 9.836, 8.875], [7.413, 7.336, 11.805], [9.59, 3.572, 8.644], [6.321, 9.27, 5.384], [5.378, 1.173, 11.671], [9.541, 9.507, 8.226], [1.675, 0.632, 10.822], [3.066, 2.214, 6.084], [3.627, 7.095, 14.227], [0.346, 6.641, 5.926], [5.795, 3.034, 19.0], [8.23, 5.324, 18.216], [4.495, 3.018, 17.692], [3.149, 0.667, 21.184], [5.981, 8.582, 18.05], [8.399, 9.758, 20.705], [4.764, 10.191, 18.394], [6.648, 7.353, 22.718], [3.376, 3.196, 13.893], [1.879, 3.422, 17.68], [10.106, 5.428, 18.92], [9.976, 1.752, 14.349], [10.148, 5.914, 21.195], [3.145, 4.54, 22.669], [8.402, 3.25, 22.291], [5.214, 6.708, 16.418], [4.9, 8.501, 22.289], [8.187, 9.81, 16.927], [1.4, 7.03, 20.903], [4.897, 1.785, 20.898], [4.899, 7.032, 20.9], [3.147, 9.79, 22.652], [8.921, 8.265, 15.017], [8.945, 9.227, 18.678], [10.257, 0.232, 19.038], [4.177, 0.036, 16.518], [8.658, 5.863, 13.504], [3.421, 8.5, 18.626], [10.147, 7.352, 22.718], [3.149, 5.913, 21.195], [1.582, 9.534, 16.675], [1.538, 5.142, 18.302], [2.247, 6.14, 16.702], [10.425, 5.336, 15.532], [6.648, 5.917, 21.192], [2.146, 0.316, 15.422], [10.153, 2.1, 22.712], [6.486, 4.813, 12.506], [8.399, 8.504, 22.29], [2.694, 8.718, 12.026], [8.404, 4.509, 20.712], [1.403, 1.784, 20.893], [1.394, 9.756, 20.705], [3.06, 0.534, 19.093], [6.651, 9.796, 22.661], [0.608, 1.528, 15.845], [4.904, 9.757, 20.706], [10.154, 4.542, 22.669], [1.53, 9.548, 18.632], [3.149, 2.097, 22.718], [7.432, 3.519, 18.107], [2.075, 4.648, 13.667], [4.894, 4.506, 20.712], [4.898, 3.249, 22.293], [8.244, 7.381, 17.914], [6.649, 4.543, 22.663], [4.728, 6.995, 18.39], [7.312, 7.895, 16.246], [1.596, 6.098, 14.86], [3.265, 5.783, 19.136], [8.397, 7.033, 20.901], [10.151, 0.665, 21.185], [6.649, 2.103, 22.714], [1.399, 8.5, 22.289], [6.649, 0.667, 21.186], [3.151, 7.35, 22.721], [10.148, 9.794, 22.66], [8.4, 1.784, 20.898], [6.394, 5.825, 19.06], [3.092, 2.253, 15.549], [1.402, 3.249, 22.291], [1.399, 4.505, 20.71], [0.095, 8.194, 18.718], [3.785, 9.698, 14.217], [6.306, 10.311, 11.864], [7.674, 10.35, 15.564], [9.452, 7.09, 11.716], [0.588, 10.066, 14.156], [6.257, 1.003, 19.034], [8.206, 0.035, 12.519], [3.917, 7.86, 10.517], [4.512, 1.852, 12.857], [0.909, 9.231, 11.665], [6.36, 9.507, 15.27], [3.124, 2.865, 17.04], [6.222, 8.611, 11.445], [4.9, 9.924, 15.329], [9.846, 1.161, 12.201]]}, "structure_after_r2SCAN": {"cell_angstrom": [10.5, 10.5, 28.0], "elements": "O O Si O O O O O O Si Si O Si Si Si O O O Si O O O Si O O O Si Si O O Si O O O Si O Si O O Si O O O O O Si O Si O Si Si O O Si Si Si O O O O O Si O O O O Si Si O O O O Hf Hf O Hf O O Hf O Hf O O Hf Hf O Hf O Hf O O O O O O Hf O O O O O Hf O Hf O O Hf Hf O O Hf O O O O O O O O O Hf O O O O Hf O O Hf Hf Hf O O Hf O Hf Hf O O O O O Hf O O O O Be Mg O O Mg Mg O Mg O Be Be Be O", "tags": "1000010001111101010001000001111010010001110111011001110010010001001010101112121211112221212222111111221111212121222121221211221211112222222211221111111111111111", "positions_angstrom": [[4.645, 4.562, 14.613], [2.27, 1.735, 8.469], [4.449, 5.534, 6.272], [8.019, 7.15, 5.279], [8.524, 3.012, 6.504], [10.502, 5.357, 10.602], [5.318, 6.712, 5.531], [0.569, 9.319, 8.719], [6.514, 10.289, 7.769], [2.913, 0.778, 9.659], [3.849, 8.362, 13.129], [5.833, 8.523, 9.817], [0.79, 1.684, 11.698], [10.168, 8.646, 14.015], [6.81, 8.898, 8.587], [8.45, 0.501, 14.427], [5.598, 1.404, 5.906], [8.335, 9.067, 9.223], [6.651, 0.181, 6.171], [6.735, 7.722, 7.477], [9.37, 0.597, 7.923], [1.539, 2.012, 13.096], [8.494, 4.187, 7.616], [1.124, 5.967, 8.395], [9.398, 8.479, 6.97], [2.342, 7.92, 7.248], [1.857, 1.486, 6.881], [9.836, 3.931, 10.208], [4.337, 1.061, 10.351], [0.511, 7.674, 10.596], [9.044, 4.926, 14.865], [7.057, 4.287, 8.316], [6.347, 6.674, 14.196], [2.818, 5.676, 6.178], [5.484, 4.293, 8.661], [9.096, 3.373, 14.441], [4.62, 2.615, 6.404], [8.17, 0.663, 5.734], [8.886, 5.684, 7.2], [6.775, 3.809, 11.212], [0.697, 7.419, 13.67], [5.529, 4.318, 10.255], [1.88, 10.378, 6.65], [5.085, 7.92, 12.192], [0.454, 2.894, 10.708], [1.239, 6.359, 10.0], [4.791, 5.529, 7.867], [4.938, 6.099, 14.859], [8.351, 4.009, 10.858], [1.972, 9.331, 7.883], [1.638, 6.504, 6.928], [6.611, 2.214, 11.328], [9.516, 8.902, 12.506], [7.195, 6.174, 12.901], [9.27, 1.555, 6.6], [6.573, 7.714, 5.857], [2.784, 6.289, 10.322], [0.367, 1.914, 6.322], [4.869, 4.063, 5.672], [7.983, 5.415, 16.008], [4.868, 2.918, 8.006], [9.285, 6.987, 6.318], [3.149, 9.836, 8.875], [7.472, 7.274, 11.749], [9.59, 3.572, 8.644], [6.321, 9.27, 5.384], [5.417, 1.122, 11.626], [9.541, 9.507, 8.226], [1.717, 0.61, 10.813], [3.066, 2.214, 6.084], [3.694, 7.023, 14.178], [0.346, 6.641, 5.926], [5.91, 2.856, 18.919], [8.328, 5.136, 18.127], [4.601, 2.896, 17.626], [3.257, 0.466, 21.092], [6.088, 8.401, 17.98], [8.506, 9.557, 20.614], [4.868, 10.016, 18.318], [6.755, 7.152, 22.627], [3.422, 3.123, 13.862], [1.974, 3.304, 17.59], [10.192, 5.243, 18.84], [10.072, 1.646, 14.331], [10.256, 5.713, 21.104], [3.252, 4.339, 22.577], [8.51, 3.048, 22.2], [5.29, 6.578, 16.363], [5.008, 8.3, 22.198], [8.25, 9.662, 16.906], [1.508, 6.829, 20.811], [5.005, 1.584, 20.807], [5.007, 6.831, 20.809], [3.254, 9.59, 22.56], [9.005, 8.165, 14.998], [9.067, 9.028, 18.606], [10.375, 0.024, 18.937], [4.268, -0.086, 16.452], [8.712, 5.788, 13.433], [3.532, 8.324, 18.553], [10.255, 7.151, 22.626], [3.256, 5.712, 21.104], [1.698, 9.354, 16.568], [1.625, 5.015, 18.219], [2.343, 6.027, 16.614], [10.47, 5.314, 15.474], [6.756, 5.716, 21.101], [2.261, 0.18, 15.373], [10.26, 1.899, 22.62], [6.511, 4.762, 12.483], [8.506, 8.303, 22.199], [2.785, 8.662, 11.975], [8.511, 4.308, 20.621], [1.51, 1.583, 20.802], [1.502, 9.555, 20.613], [3.163, 0.355, 19.001], [6.759, 9.595, 22.57], [0.701, 1.359, 15.81], [5.012, 9.556, 20.614], [10.261, 4.341, 22.578], [1.643, 9.348, 18.544], [3.256, 1.896, 22.627], [7.537, 3.335, 18.007], [2.123, 4.574, 13.629], [5.002, 4.305, 20.621], [5.006, 3.048, 22.202], [8.359, 7.195, 17.821], [6.757, 4.342, 22.572], [4.829, 6.811, 18.349], [7.362, 7.76, 16.216], [1.652, 6.038, 14.794], [3.368, 5.6, 19.045], [8.505, 6.832, 20.81], [10.258, 0.464, 21.094], [6.756, 1.902, 22.623], [1.507, 8.299, 22.198], [6.756, 0.466, 21.095], [3.259, 7.149, 22.63], [10.256, 9.593, 22.569], [8.508, 1.583, 20.807], [6.506, 5.64, 18.972], [3.179, 2.148, 15.496], [1.509, 3.048, 22.2], [1.507, 4.304, 20.619], [0.224, 7.986, 18.607], [3.9, 9.628, 14.14], [6.338, 10.257, 11.822], [7.764, 10.21, 15.544], [9.539, 7.018, 11.755], [0.708, 9.945, 14.045], [6.355, 0.818, 18.94], [8.235, -0.047, 12.535], [3.959, 7.784, 10.498], [4.555, 1.787, 12.814], [0.971, 9.178, 11.76], [6.45, 9.393, 15.208], [3.231, 2.755, 16.977], [6.276, 8.534, 11.405], [5.007, 9.843, 15.259], [9.88, 1.064, 12.165]]}, "run_times": ["melt and quench of 2 cells with the learned potential PET-MAD, 64 runs (160 atoms): 2,148 to 7,943 s each on 4 vCPUs (AMD EPYC, Intel Xeon).", "r²SCAN relaxation, 126 runs (160 atoms): 101 to 791 s each on 16 vCPUs (AMD EPYC, Intel Xeon).", "HSE06 single point, 4 runs (160 atoms): 426 to 880 s each on 16 vCPUs (AMD EPYC, Intel Xeon)."]}